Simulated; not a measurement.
{"formula": "CsPaF6", "space_group": "R-3", "property": "refractive index and optical absorption", "method": {"name": "r²SCAN with spin–orbit coupling, by independent particles, with the shift that would give HSE06's gap without the coupling, and without excitons, local fields or phonons", "program": "dft", "known_error": "In our tests it missed 15 measured gaps of compounds of Tl, Pb or Bi by 0.4 eV on average, mostly too low, and eight refractive indices were 4% too high."}, "notes": ["Each transition is smeared by 0.1 eV, which limits how well an onset is placed.", "r²SCAN misplaces the f levels of Pa, so the transitions from or to them are unreliable.", "The remaining notes are on the crystal's structure and ground state.", "Few compounds of Pa have been made, so a missing competing phase is likelier than usual.", "Where empty 5f levels set the gap, that in r²SCAN can be far narrower than a hybrid functional's, and we haven't tested it against measurement.", "With spin–orbit coupling a gap in r²SCAN is usually too narrow, so it needn't be nearer the real one than the gap without."], "values": {"refractive_index_at_long_wavelengths": 1.51, "electronic_permittivity": 2.27, "refractive_index_at_589_nm": 1.52, "refractive_index_at_589_nm_by_polarisation": {"across c": 1.51, "along c": 1.53}, "birefringence_at_long_wavelengths": 0.021, "birefringence_at_589_nm": 0.021, "abbe_number": 74, "onset_of_direct_absorption_at_1_per_μm_eV": 7.17, "onset_above_band_gap_eV": 0.74, "onset_of_direct_absorption_at_10_per_μm_eV": 7.93, "direct_absorption_at_589_nm_per_μm": 0, "efficiency_of_an_ideal_solar_cell_0.5_μm_thick_by_direct_absorption_percent": 0.0}, "structure": {"cell": {"a": 8.014, "c": 8.331}, "sites": [["Cs", "3a", 0, 0, 0], ["Pa", "3b", 0, 0, 0.5], ["F", "18f", 0.0439, 0.2274, 0.653]], "relaxed_in": "r²SCAN", "starting_structure": "a guess, made by putting other elements into another crystal's structure, and relaxing or resizing it with learned potentials"}, "ground_state": {"method": "r²SCAN", "program": "dft", "energy_above_hull_meV_per_atom": 35, "magnetic_order": "none"}, "notes_on_the_results": {"notes": ["Every transition is moved up by 1.86 eV, which without the coupling would make the least direct gap 6.74 eV, as in HSE06. The coupling narrows r²SCAN's least direct gap by 0.30 eV, to 4.59 eV, which the shift makes 6.45 eV. It narrows r²SCAN's band gap by 0.29 eV, and the same change turns the 6.73 eV in HSE06 into 6.44 eV.", "Direct absorption that is under 1 per μm, but can still matter in a thick piece, begins at the least direct gap of 6.45 eV.", "The polarisations' onsets lie close together: their spread, from where one reaches 1 per μm to where all do, is 0.01 eV.", "Up to 13 eV, the mean ε₂, smoothed by 0.1 eV, has 6 peaks, of which the lowest in energy and the most prominent are 0.27 at 7.4 eV, 1.9 at 8.1 eV, 2.4 at 10.1 eV and 2.1 at 11.2 eV.", "Without the coupling, by the same functional and shift, absorption would reach 1 per μm at 7.36 eV, which is 0.63 eV above its band gap of 6.73 eV; the index at 589 nm would be 1.52; the Abbe number would be 72.6; a film's efficiency would be 0.0%.", "The remaining notes are on the crystal's structure and ground state.", "The crystal lies 35 meV per atom above another structure of this formula, one from our own calculations in space group Cmme."]}, "run_times": {"this_property": ["r²SCAN single point (8 atoms, 81 k-points): 5 s on 4 vCPUs (AMD EPYC).", "HSE06 single point with band energies (8 atoms, 54 k-points, bands at 3 k-points): 35 s on 16 vCPUs (AMD EPYC).", "r²SCAN+SOC single point with band energies (8 atoms, 81 k-points, with a search for the band edges over many further k-points): 10 s on 16 vCPUs (Intel Xeon).", "r²SCAN+SOC single point with independent-particle optics (8 atoms, 100 k-points, 6,400-point k-mesh for the optics, 86 empty bands): 10 min on 32 vCPUs (AMD EPYC).", "r²SCAN single point with independent-particle optics (8 atoms, 100 k-points, 6,400-point k-mesh for the optics, 75 bands): 55 s on 16 vCPUs (AMD EPYC).", "r²SCAN single point with independent-particle optics (8 atoms, 128 k-points, 75 bands, k·p interpolation between the k-points): 30 s on 4 vCPUs (Intel Xeon).", "Together these used 5.8 vCPU-hours."]}}